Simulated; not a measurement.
{"material": "amorphous Al₇₂Si₂₈ oxide", "nominal_atomic_percent": {"Al": 27.27, "O": 62.12, "Si": 10.61}, "how_its_cells_were_made": "The learned potential PET-MAD-S 1.6 cooled 6 melts of about 102 atoms (starting temperature 3600 to 4300 K) at 78 to 94 K/ps, with its pressure corrected to DFT's, to 45% of their starting temperature, and then to 300 K in a few ps. VASP, in r²SCAN+rVV10 without spin, then relaxed each glass's atoms and volume at 0 K. Springs kept the hot anions from pairing. So fast a quench leaves more disorder than a real glass has, and the composition may really crystallise or unmix.", "cell": "Number 1 of 6. One cell's values scatter about the glass's.", "atoms_in_the_cell": {"Al": 28, "O": 64, "Si": 11}, "structure": {"method": "A learned potential's quench, last relaxed in r²SCAN+rVV10 by our DFT code.", "cubic_cell_side_angstrom": 10.576, "positions_angstrom": {"Al": [[7.47, 9.94, 2.57], [0.15, 6.06, 8.43], [6.24, 2.58, 9.41], [5.39, 1.87, 1.37], [10.0, 7.94, 2.14], [2.48, 7.57, 6.13], [7.69, 1.75, 3.58], [5.17, 8.37, 4.56], [8.85, 5.11, 3.19], [9.58, 8.38, 9.86], [2.85, 6.72, 8.87], [9.39, 3.63, 7.88], [7.53, 6.93, 1.19], [1.42, 5.04, 6.09], [0.08, 0.38, 2.17], [5.24, 3.06, 4.67], [4.03, 10.56, 10.31], [8.04, 6.34, 8.59], [2.92, 1.17, 8.26], [2.4, 6.76, 3.46], [5.12, 0.37, 4.82], [8.02, 7.19, 4.74], [2.78, 3.64, 9.9], [1.76, 7.86, 0.49], [7.64, 0.07, 8.31], [4.81, 9.14, 7.62], [4.23, 4.17, 7.72], [2.52, 2.56, 5.82]], "O": [[5.75, 6.82, 1.55], [8.99, 8.5, 5.27], [5.15, 9.0, 0.02], [7.99, 3.36, 2.95], [9.51, 7.41, 8.39], [3.36, 5.08, 8.99], [8.32, 9.62, 9.66], [7.54, 1.67, 8.82], [4.11, 1.98, 5.49], [3.78, 3.49, 0.74], [5.09, 9.56, 5.97], [2.15, 3.02, 2.74], [10.29, 0.15, 5.95], [6.32, 9.36, 8.54], [8.02, 5.21, 1.5], [8.2, 3.52, 6.63], [9.47, 9.64, 2.32], [5.85, 4.38, 5.58], [1.92, 1.17, 6.8], [3.72, 8.56, 2.21], [6.35, 7.19, 4.67], [3.24, 5.41, 2.71], [3.98, 10.42, 8.42], [3.81, 7.69, 7.67], [1.13, 3.56, 10.43], [3.04, 4.23, 6.33], [0.16, 4.64, 7.25], [1.65, 10.28, 2.33], [10.47, 4.53, 3.08], [2.37, 1.08, 9.91], [6.55, 3.19, 0.58], [7.11, 7.2, 9.86], [5.79, 3.87, 8.36], [9.1, 5.0, 9.02], [1.2, 6.77, 9.73], [8.77, 6.99, 3.06], [0.73, 10.22, 8.48], [1.11, 3.31, 5.05], [3.59, 10.54, 4.06], [0.19, 0.96, 0.38], [10.17, 2.32, 8.74], [7.25, 8.84, 1.18], [1.7, 6.48, 7.36], [9.27, 7.32, 0.65], [1.19, 7.45, 2.19], [3.37, 2.78, 8.42], [6.96, 1.05, 2.08], [6.02, 9.68, 3.63], [7.28, 6.07, 7.08], [1.48, 6.34, 4.91], [6.34, 1.71, 4.65], [2.57, 9.42, 10.47], [3.53, 7.63, 4.64], [4.1, 0.51, 1.54], [3.41, 7.08, 0.14], [4.79, 3.12, 2.93], [8.4, 0.25, 4.12], [5.22, 1.35, 10.21], [7.84, 10.45, 6.65], [8.28, 5.38, 4.87], [10.42, 1.84, 3.11], [0.35, 9.09, 0.12], [9.21, 2.96, 0.61], [1.76, 9.12, 6.3]], "Si": [[1.24, 10.41, 10.08], [3.44, 3.89, 2.27], [4.58, 7.76, 1.04], [6.8, 8.85, 10.09], [8.86, 10.08, 5.51], [0.97, 10.36, 6.86], [7.33, 4.76, 6.12], [3.23, 10.15, 2.58], [10.49, 2.52, 10.29], [7.92, 3.61, 1.28], [0.68, 3.18, 3.44]]}}, "density": {"method": "The volume that VASP's r²SCAN+rVV10 gave after the learned potential's quench.", "known_error": "It was 4% from the measured density (root mean square) in 45 oxide glasses and dense films.", "g_per_cm3": 2.93}, "thermal_conductivity": {"method": "Calculated by the harmonic theory of Allen and Feldman, in r²SCAN+rVV10 without spin, by our plane-wave PAW DFT code. That relaxed the cell's atoms again at its volume, to 0.003 eV/Å, and found its force constants by perturbation theory, at 500 eV and Γ. They were interpolated to 4×4×4 wavevectors, with the long-ranged forces of the Born charges. A mode's diffusivity sums its couplings to the others by the heat flux, and we gave that sum's delta function a Gaussian's standard deviation of 1.5 meV, which is four spacings of the lower half of the modes. The modes have Bose–Einstein statistics, and the structure is frozen at every temperature. Anharmonicity, the long free paths of sound waves, any electrons' heat and a film's interfaces are left out.", "known_error": "It usually reads low, and it failed its check on films. For about 55 bulk oxide glasses at room temperature, it gave a median 0.8 of the measured value, and 0.65 to 1.1 for eight in ten. About a quarter of those were measured as diffusivities, which we multiplied by our own heat capacities. For 19 oxide and nitride films the median was 0.8 too, but that range was 0.5 to 1.6, and it predicted the changes between one laboratory's films no better than assuming none. In–Zn and In–Ga–Zn oxides read 0.45 to 0.75, and no oxide of Hf or Zr could be checked. Other temperatures are nearly unchecked, and the cold values can be much lower still, as Si₃N₄'s was at 100 K.", "at_300_k_w_per_m_k": 1.27, "along_x_y_and_z_at_300_k_w_per_m_k": [1.32, 1.27, 1.23], "by_temperature_w_per_m_k": {"100 K": 0.517, "150 K": 0.789, "200 K": 0.998, "250 K": 1.15, "300 K": 1.27, "400 K": 1.42, "500 K": 1.52, "600 K": 1.57}}, "dielectric_response": {"method": "Perturbation theory in r²SCAN+rVV10 by our DFT code, on a shifted 2×2×2 mesh, with the ions' part from the harmonic modes at Γ. One soft mode can dominate that part in a cell.", "known_error": "These weren't themselves checked against measurements. In 356 oxide cells both constants were a median 2% above those of a method in VASP, whose static constant erred by about 25% against measured oxides. That one was 1.6 to 1.8 times too high for five of nine films with much La or Zr, and only 0.4 to 0.6 of the four highest measured constants, those of Nb₂O₅, SrTa₂O₆, LaLuO₃ and a bismuth borate.", "electronic_dielectric_constant": 2.65, "static_dielectric_constant": 7.53, "mean_born_charges_e": {"Al": 2.75, "O": -1.77, "Si": 3.27}}, "run_times": ["r²SCAN+rVV10 relaxation, perturbation theory with a field and Allen–Feldman sums in our DFT code (103 atoms): 409 s on 16 vCPUs (AMD EPYC)."]}